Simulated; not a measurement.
{"formula": "MoIrPt", "space_group": "Imm2", "property": "electric field gradients and quadrupole couplings", "method": {"name": "r²SCAN", "program": "dft", "known_error": "These runs use's own PAW data, which differ from the ground state's."}, "notes": ["The gradients are for atoms at rest. Vzz is the tensor's principal value of largest size. A coupling is the size of eQVzz/h, for the isotope's tabulated quadrupole moment Q (Stone, IAEA, INDC(NDS)-0833, 2021).", "Spin–orbit coupling is left out, which can move the gradients at and beside Ir and Pt. In our tests it moved some heavy elements' by next to nothing, and Bi's in Bi₂Se₃ by over half.", "We haven't compared a gradient at Pt with measurement, so the known error doesn't cover it."], "caution": "Some of these results are doubtful; see the notes after them.", "values": {"sites": {"Mo": {"Vzz_1e21_V_per_m2": -2.69, "asymmetry": 0.33, "isotope": "95Mo", "quadrupole_coupling_size_MHz": 1.43, "highest_NQR_line_MHz": 0.421}, "Ir": {"Vzz_1e21_V_per_m2": 6.7, "asymmetry": 0.31, "Vzz_axis": "along b", "isotope": "191Ir", "quadrupole_coupling_size_MHz": 132, "highest_NQR_line_MHz": 67.2}, "Pt": {"Vzz_1e21_V_per_m2": -6.26, "asymmetry": 0.68}}}, "structure": {"cell": {"a": 2.744, "b": 3.895, "c": 8.35}, "sites": [["Mo", "2a", 0, 0, 0], ["Ir", "2a", 0, 0, 0.3449], ["Pt", "2a", 0, 0, 0.6715]], "relaxed_in": "r²SCAN", "starting_structure": "a calculated one from the Alexandria database"}, "ground_state": {"method": "r²SCAN", "program": "dft", "energy_above_hull_meV_per_atom": 66, "magnetic_order": "none"}, "notes_on_the_results": {"notes": ["By Löwdin's projections in the DFT code, Ir's d orbitals hold 7.91 electrons, and dxy + dx²−y² − (dxz + dyz)/2 − dz² is +0.05, with z along the axis of Vzz. These counts move charge from anions to cations, so they compare only between sites with like neighbours, and to about 0.03 electron. A positive imbalance makes Vzz more positive, but uneven p orbitals, which aren't counted, often outweigh it.", "The gradient at Pt is what is left of large parts that cancel.", "The gradient at Ir is less sure than the known error says.", "At Mo and Pt, a coarser mesh of k-points may change the gradient by up to a quarter, or by 0.04 × 10²¹ V/m² where it is small.", "The remaining notes are on the crystal's structure and ground state.", "Spin–orbit coupling takes the ground state's density of states at the Fermi level from 0.61 to 0.73 per eV per atom."]}, "run_times": {"this_property": ["r²SCAN single point with electric field gradients (3 atoms, 24,000 k-points): 4.3 min on 4 vCPUs (Intel Xeon).", "r²SCAN single point with electric field gradients on a coarser k-mesh as a check (3 atoms, 9,000 k-points): 2.3 min on 4 vCPUs (Intel Xeon).", "r²SCAN single point (3 atoms, 4,608 k-points): 38 s on 4 vCPUs (AMD EPYC).", "Together these used 29 vCPU-minutes."]}}